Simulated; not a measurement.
{"formula": "Ba2ZnSb2", "space_group": "Ibam", "property": "barrier to an ion's migration", "of": {"ion": "Zn", "charge": 2, "mechanism": "interstitial", "path": "the easiest"}, "method": {"name": "HSE06 in a supercell, on paths from nudged elastic bands in the learned potential PET-MAD", "program": "The DFT code, with UPET 0.3.1 and ASE 3.30 for the paths", "known_error": "In our tests on 21 barriers of charged defects in insulators, nearly all of them vacancies, HSE06 missed the measured one by 0.16 eV on average and was too low in 17, where r²SCAN missed by 0.13 eV."}, "notes": ["The barrier is the least energy, above the lowest form of one isolated interstitial, at which the hops that were found join into an endless path. The energy to make the interstitial, its binding to other defects, and zero-point motion are left out.", "The potential's own figures, the hops' lengths and the size corrections come from structures that the learned potential PET-MAD relaxed and DFT didn't. The potential was trained on r²SCAN, and has no notion of charge.", "Each energy has its own size correction, for the strain between the defect and its periodic copies, which the potential finds in a cell of 320 atoms.", "HSE06 samples the supercell's whole zone with a mesh of 3 k-points.", "The search follows a limited number of forms and hops, and can miss a lower path.", "Fixed settings of the search for hops, unless a run says otherwise: BFGS relaxes the defect's forms to 0.015 eV/Å or for 150 steps, whichever comes first. Each hop is first relaxed halfway along, in up to 5 of the roomiest ways past the atoms in between. Only hops that may bear on a barrier, and a few more, get a band, by one of those ways. Another way gets one only if its middle lies below that band's top, so a lower way can be missed. A band starts with 5 to 9 images between its ends, and has springs of 1 eV/Å² and the improved tangent. FIRE moves it to 0.3 eV/Å or for 25 steps, and then, with its top image climbing and looser limits for the others, to 0.04 eV/Å or for 80 steps. A band that passes a resting place is split there. A top image that hasn't settled is then moved on its own, by BFGS. A hop is given up if its ends relax to other places, if over 0.12 eV/Å is left on its top image, or if an atom jumps over 2.2 Å between images. In a larger cell BFGS relaxes each form and saddle to 0.01 eV/Å or for 110 steps, with a saddle kept from moving along its unstable mode, or along its band if none is found. It counts as lost there if its fastest atom's distance to one of its 4 nearest neighbours changes by over 0.3 Å. Any band still running 120 minutes into the search is stopped, and so is any relaxation at 180 minutes.", "Fixed settings of the denser bands in PET-MAD: up to 12 hops that still have no saddle, and may decide the easiest path or the barrier that was asked for, get such bands from two starts, and keep the lower. Those have 7 to 35 images between their ends, whatever number the run has set, and springs of 5 eV/Å². FIRE moves them whole for up to 250 steps, and only then do their top images climb, by BFGS. They are given up 220 minutes into the search, and in this potential the search's other two limits on time are 180 minutes longer than usual.", "Fixed settings of DFT's correction of a hop: it takes up to 10 quasi-Newton steps, which start from the potential's force constants and move no atom over 0.2 Å. They end once the next is predicted to change the energy by under 0.02 eV, or 0.06 after the last that is allowed, and that change is added. A saddle whose first forces reach 0.15 eV/Å (rms) is also tested by a step off it, if any step is left. HSE06 takes its own such steps after the semilocal functional's, from that one's geometry and force constants wherever it has settled the cell.", "The values leave out spin–orbit coupling.", "The remaining notes are on the crystal's structure and ground state.", "Without spin–orbit coupling, a narrow gap in r²SCAN+rVV10 of a compound of Sb, Te, Hg or Tl can be too wide as well as too narrow.", "With spin–orbit coupling a gap in r²SCAN+rVV10 is usually too narrow, so it needn't be nearer the real one than the gap without."], "values": {"barrier_eV": 0.88, "path_crosses_the_crystal": "along c", "hops_calculated_in_DFT": [{"between": "form A and form A", "length_Å": 3.48, "direction": "along c", "saddle_above_the_lowest_form_eV": 0.88}], "neighbours_of_the_moving_ion": {"at_the_limiting_saddle": "2 Sb at 2.52 Å and 2 Ba at 3.05 Å", "nearest_other_atom_there": "Zn at 4.01 Å", "nearest_Sb_there_had_they_not_moved": "2.63 Å"}, "size_correction_in_the_barrier_eV": -0.02, "by_the_learned_potential_alone": {"barrier_eV": 0.8, "energies_along_the_limiting_hop_without_size_correction_eV": [0.0, 0.18, 0.51, 0.74, 0.81, 0.71, 0.47, 0.17, 0.01], "limiting_hop_bows_by_Å": 0.0}}, "structure": {"cell": {"a": 7.197, "b": 14.161, "c": 6.966}, "sites": [["Ba", "8j", 0.2038, 0.3632, 0], ["Zn", "4a", 0, 0, 0.25], ["Sb", "8j", 0.2054, 0.1104, 0]], "relaxed_in": "r²SCAN+rVV10", "starting_structure": "a measured one from the Crystallography Open Database"}, "ground_state": {"method": "r²SCAN+rVV10", "program": "dft", "energy_above_hull_meV_per_atom": 0, "magnetic_order": "none"}, "notes_on_the_results": {"notes": ["The supercell has 80 atoms and repeats every 14.4 Å, with the crystal's lattice held. The interstitial is made by adding Zn²⁺, against a uniform background charge, so no polaron goes with it. The lattice is r²SCAN+rVV10's, and HSE06's own could give another barrier. Nothing is added to HSE06 for the dispersion forces that the ground state's method has. The potential has no notion of charge, so its own energies may be those of another charge.", "As the potential relaxes it, without DFT, the interstitial can rest in several forms. Form A is at (0.00, 0.50, 0.25), with 4 Sb at 2.90 Å, 4 Ba at 3.28 Å and 2 Zn at 3.59 Å. Form B, which is 0.43 eV higher, is at (0.50, 0.28, 0.25), with 2 Sb at 2.73 Å, 1 Zn at 3.15 Å and 4 Ba at 3.19 to 3.24 Å.", "For comparison, r²SCAN+rVV10 by the DFT code puts the limiting saddle 0.83 eV above the same form of the interstitial, with the same correction for the cell's size, where HSE06 has 0.88.", "On the interstitial and the saddle as r²SCAN+rVV10 had relaxed them, HSE06 found forces of 0.04 and 0.04 eV/Å (rms), for which the change from relaxing, under 0.02 eV, was only estimated.", "Of 11 candidate hops, the potential has a finished band for 8. The search dropped 3 of the 11 beforehand, for lying over about 5 eV halfway or for sliding to another resting place. With no correction for the cell's size, it has the limiting hop's top at 0.81 eV. The lowest hops that this calculation left to the potential are one from form B to form B, of 3.48 Å along c, with its top at 1.21 eV; one from form B to form B, of 3.70 Å in the ab plane, at 1.22 eV; one from form B to form B, in which 2 atoms move together, by 3.10 and 3.10 Å, at 1.28 eV.", "HSE06's barrier was sought only for the easiest path. In the semilocal functional, the easiest path takes 0.83 eV, and joining hops into one network in all three directions takes 1.37 eV, by a calculation that rests partly on structures which only the potential relaxed.", "In the supercell the potential has 0.81 eV for the saddle that limits its own easiest path, and on the same structures, with no atom moved, a second potential, PET-OMat, has 0.86 eV."]}, "run_times": {"this_property": ["HSE06 single point (10 atoms, 32 k-points): 31 s on 16 vCPUs (Intel Xeon).", "HSE06 single point, 2 runs (81 atoms, 3 k-points, charged cell): 3.9 to 7.3 min each on 32 vCPUs (Intel Xeon).", "The learned potential PET-MAD, relaxations and nudged elastic bands for an interstitial's hops, then single points of the smaller cell in PET-OMat (81 atoms, at least 8 paths, minima and saddles relaxed again with 321 atoms): 8.6 min on 16 vCPUs (AMD EPYC).", "The learned potential PET-MAD, finite-difference Hessian to precondition DFT's steps, 2 runs (81 atoms): 95 to 96 s each on 4 vCPUs (AMD EPYC).", "r²SCAN+rVV10 single point, 4 runs (81 atoms, 3 k-points, charged cell): 22 to 87 s each on 16 vCPUs, summing to 3.2 min.", "Together these used 9.5 vCPU-hours."]}}